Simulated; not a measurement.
{"guest": "P", "face": "TiN(100)", "about": "P in place of N, from the face inwards. That bears on whether it gathers at the face of a growing film of TiN, or is buried in it.", "method": "Plane-wave PAW DFT in VASP 6.6.1, with its usual datasets at 450 eV. rev-vdW-DF2 made the structures, from the proposals of the learned potential PET-MAD. RPBE, BEEF-vdW and r²SCAN+rVV10 are single points on those, with all lengths scaled to each one's own lattice. The face is an ideal one, in a small cell with no other defect, and energies are electronic unless they say otherwise. The slab is Ti48N48, 10.6 Å thick with its lowest 32 atoms held, in a cell of 0.72 nm² by 24.1 Å. Its k-mesh is 3×3 for structures and 4×4 shifted for energies, which are extrapolated from a Gaussian smearing of 0.2 eV, and have a dipole correction. The slab's runs have no spin, and each state was tested for a magnet from one start in rev-vdW-DF2. Against rev-vdW-DF2's, lengths are +1.1% in RPBE, +0.6% in BEEF-vdW, +0.0% in r²SCAN+rVV10. The guest is counted from PH3 less 3/2 H2, in the gas, and the atom that it replaces from NH3 less 3/2 H2, in the gas, which needn't be in equilibrium with this compound.", "search": "One N atom was replaced in each of 3 of its planes. At each site, PET-MAD relaxed 32 starts up to 1.5 Å off the site, and DFT the lowest one or two that stayed within 2.4 Å of it and left the other atoms on theirs. Any structure in which whole planes of the film had slid was set aside, even if lower, since these values are for the unfaulted film. The guest may be lower between the atoms, on top of the face, or where a neighbour has filled the site, none of which is sought here, and nor is any barrier.", "known_errors": ["Our check against measurements, mostly quoted ones, had only lone atoms in pure metals, with no halogen and only two on a lattice site. It added the interstitials' zero-point energies. For the deepest H's energy against the enthalpy of solution in the bulk, in 14 cases (H), rev-vdW-DF2 was off by a mean 0.11 eV (24% of their mean size), and by 21% in the changes between them, which met our mark. The first figure is 42% in RPBE, 52% in BEEF-vdW and 23% in r²SCAN+rVV10. For the face's state against the deepest, beside the enthalpy of segregation, in 15 cases (C, S, Si and H), rev-vdW-DF2 was off by a mean 0.29 eV (23% of their mean size), and by 56% in the changes between them, which missed our mark. The first figure is 25% in RPBE, 25% in BEEF-vdW and 30% in r²SCAN+rVV10. Those on a lattice site were off by 0.70 eV (50%) and 0.75 eV (79%), against measurements that we had marked beforehand as weak.", "In random samples, the differences between a case's states and tops moved by a mean 0.01 eV (1% of their mean size) and at most 0.10 eV, in 174 cases, with two more k-points each way in rev-vdW-DF2. Lone atoms' formation energies then moved by a mean 0.01 eV (1% of their mean size) and at most 0.14 eV, in 171 cases. The Bader charges' grid wasn't tested.", "Our DFT code, a second code with its own datasets, differed on the energies between states and tops by a mean 0.02 eV (1% of their mean size) and at most 0.14 eV, in 122 cases, and in r²SCAN+rVV10 by a mean 0.02 eV (1% of their mean size) and at most 0.15 eV, in 122 cases. It didn't repeat the formation energies.", "On lattice sites, a larger slab moved those differences in rev-vdW-DF2 by a mean 0.11 eV (13% of their mean size) and at most 0.53 eV, in 18 cases, and the formation energies by a mean 0.09 eV (5% of their mean size) and at most 0.59 eV, in 20 cases.", "Between the atoms, a larger slab moved those differences in rev-vdW-DF2 by a mean 0.08 eV (4% of their mean size) and at most 0.37 eV, in 9 cases, and the formation energies by a mean 0.05 eV (4% of their mean size) and at most 0.20 eV, in 9 cases.", "With three times the starts, on the same potential, 1 of 119 states and 1 of 15 tops were new or over 0.05 eV lower."], "sites": [{"site_under_the_outermost_atoms_Å": 0.0, "the_guest_lies": "beside or over the vacancy, rather than in it", "formation_energy_eV": {"rev-vdW-DF2": -0.19, "RPBE": -0.39, "BEEF-vdW": -0.31, "r²SCAN+rVV10": -0.24, "range": "0.20 eV, 71% of their mean size", "signs": "agree"}, "energy_over_that_at_4.3_Å_eV": {"rev-vdW-DF2": -3.64, "RPBE": -3.51, "BEEF-vdW": -3.46, "r²SCAN+rVV10": -3.89, "range": "0.43 eV, 12% of their mean size", "signs": "agree"}, "in_rev-vdW-DF2": {"move_off_the_site_Å": 1.02, "height_over_the_clean_face's_outermost_atoms_Å": 1.02, "nearest_neighbours_Å": {"Ti": [2.5, 2.5, 2.5, 2.5]}, "bader_charge_e": -1.32, "largest_move_of_a_film_atom_Å": 0.12, "it_and_its_neighbours_Å": "P 0.00 0.00 1.02; Ti -2.22 0.00 -0.12; Ti 0.00 2.22 -0.12; Ti 0.00 -2.22 -0.12; Ti 2.22 0.00 -0.12"}}, {"site_under_the_outermost_atoms_Å": 2.1, "the_guest_lies": "in the site", "formation_energy_eV": {"rev-vdW-DF2": 3.37, "RPBE": 3.1, "BEEF-vdW": 3.11, "r²SCAN+rVV10": 3.57, "range": "0.47 eV, 14% of their mean size", "signs": "agree"}, "energy_over_that_at_4.3_Å_eV": {"signs": "too near zero to tell"}, "in_rev-vdW-DF2": {"move_off_the_site_Å": 0.12, "height_over_the_clean_face's_outermost_atoms_Å": -2.02, "nearest_neighbours_Å": {"Ti": [2.22, 2.27, 2.27, 2.27, 2.27, 2.35]}, "bader_charge_e": -1.28, "largest_move_of_a_film_atom_Å": 0.37, "it_and_its_neighbours_Å": "P 0.00 0.00 -2.02; Ti 0.00 0.00 0.20; Ti 2.27 0.00 -2.19; Ti 0.00 2.27 -2.19; Ti 0.00 -2.27 -2.19; Ti -2.27 0.00 -2.19; Ti 0.00 0.00 -4.37"}}, {"site_under_the_outermost_atoms_Å": 4.3, "the_guest_lies": "in the site", "formation_energy_eV": {"rev-vdW-DF2": 3.45, "RPBE": 3.11, "BEEF-vdW": 3.16, "r²SCAN+rVV10": 3.65, "range": "0.54 eV, 16% of their mean size", "signs": "agree"}, "in_rev-vdW-DF2": {"move_off_the_site_Å": 0.06, "height_over_the_clean_face's_outermost_atoms_Å": -4.24, "nearest_neighbours_Å": {"Ti": [2.27, 2.27, 2.27, 2.27, 2.27, 2.28]}, "bader_charge_e": -1.3, "largest_move_of_a_film_atom_Å": 0.24, "it_and_its_neighbours_Å": "P 0.00 0.00 -4.24; Ti 0.00 2.27 -4.19; Ti 2.27 0.00 -4.19; Ti 0.00 -2.27 -4.19; Ti -2.27 0.00 -4.19; Ti 0.00 0.00 -1.96; Ti 0.00 0.00 -6.51"}}], "run_times": ["rev-vdW-DF2 single points on a crystal at several volumes in VASP (2 atoms): 486 s on 16 vCPUs (AMD EPYC).", "RPBE single points on a crystal at several volumes in VASP (2 atoms): 38 s on 16 vCPUs (AMD EPYC).", "BEEF-vdW single points on a crystal at several volumes in VASP (2 atoms): 399 s on 16 vCPUs (AMD EPYC).", "r²SCAN+rVV10 single points on a crystal at several volumes in VASP (2 atoms): 128 s on 16 vCPUs (AMD EPYC).", "a search with the learned potential PET-MAD, 4 runs (96 atoms): 50 to 66 s each on 16 vCPUs (AMD EPYC, Intel Xeon).", "rev-vdW-DF2 relaxation of a slab in VASP, with the learned potential PET-MAD choosing the steps, 5 runs (96 atoms): 1,519 to 4,215 s each on 16 vCPUs (AMD EPYC).", "rev-vdW-DF2 single point on a slab in VASP, with Bader's charges by critic2, 4 runs (96 atoms): 1,133 to 1,782 s each on 16 vCPUs (AMD EPYC, Intel Xeon).", "RPBE, BEEF-vdW and r²SCAN+rVV10 single points on a slab in VASP, 4 runs (96 atoms): 4,406 to 7,267 s each on 16 vCPUs (AMD EPYC, Intel Xeon).", "rev-vdW-DF2 test for spin in VASP, 4 runs (96 atoms): 5,959 to 24,487 s each on 16 vCPUs (AMD EPYC, Intel Xeon).", "rev-vdW-DF2 relaxation of a molecule, and its single points in four functionals, in VASP, 3 runs (2 to 4 atoms): 132 to 197 s each on 16 vCPUs (AMD EPYC, Intel Xeon)."]}